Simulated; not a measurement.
{"material": "amorphous GeO₂ on 4H-SiC", "family": "amorphous insulators on GaN and silicon carbide", "design": {"channel": "4H-SiC", "host": "Ge", "guest": null, "share": 0.3, "nitrogen": 0}, "what": "band alignment of amorphous GeO₂ on 4H-SiC(0001)", "method": "The line-up is the mean of 10 stacks in r²SCAN, and the insulator's edges are the median of 6 vibrating cells in dielectric-dependent PBE0. All were quenched with the learned potential PET-MAD. The channel's edges are HSE06's, with spin–orbit coupling. The code is our DFT code, but for the channel's lattice and spin–orbit shift and the permittivity, which are VASP's. The interfaces are abrupt, with no interlayer. A stack has a gap if r²SCAN gives it over 0.3 eV at its one k-point. The others are averaged in, and the barriers are unsound if they are the majority. The optical permittivity is from r²SCAN in VASP.", "check_against_measurements": {"summary": "Barriers for holes were compared with 18 photoemission values from three groups, mostly of simple oxides on GaN. A change of insulator within one group's values was 0.63 eV off, against 1.03 eV for predicting no change, but among the metal oxides alone it was hardly better than predicting no change. Barriers for electrons failed the same check (1.6 eV off, no better than no change), and oxynitrides, the interface's own dipole and the other properties are unchecked.", "properties": {"barrier for holes": {"bar": "missed, with an error in a change of 0.63 eV, where 0.5 was allowed and predicting no change gives 1.03", "least_change_taken_as_resolved": "0.65 eV"}}, "failed": {"barrier for electrons": "an error in a change of 1.63 eV, against a bar of 0.50 and 1.60 for predicting no change"}}, "known_limit": "Against 12 measured cases on GaN and SiC, ten of this method's conduction edges were within about 0.8 eV, as often high as low. MgO's was about 3 eV too low, and that of an oxide of Al and Ti 1.5 eV too high. So a change in the barrier for electrons between insulators was no better than predicting none.", "caveats": ["By our own rule, a cell is partly crystallised if its cations' strongest Bragg peak is over half a perfect crystal's. Glassy ones have 0.15 to 0.4 of it, and some lie between.", "The hybrid's gaps of these glasses can miss those of real films by about 2 eV either way. Silica's is 9.9 eV against a measured 8.9 (Afanas'ev and Stesmans, 2000), and MgO's barriers on GaN are 2.3 eV for holes and 0.1 for electrons, against a measured 1.2 and 2.8 (Supardan and colleagues, 2019)."], "percent_of_stacks_with_a_gap": 80.0, "channel_gap_ev": 3.137, "values": {"electron_barrier_ev": 0.054, "hole_barrier_ev": 3.454, "insulator_gap_ev": 6.645, "density_g_cm3": 3.559, "optical_permittivity": 2.553}, "standard_errors_of_sampling": {"electron_barrier_ev": 0.159, "hole_barrier_ev": 0.187, "insulator_gap_ev": 0.203, "density_g_cm3": 0.016, "optical_permittivity": 0.013}, "partly_crystallised_but_counted_with_the_rest": {"stacks": "0 of 10", "cells_of_the_glass": "0 of 6"}, "definitions": "The barrier for holes is the channel's valence edge less the insulator's, and that for electrons is the insulator's conduction edge less the channel's. By our own rule, the glass's valence edge passes over one filled level for every 20 anions, which in oxides usually puts it 0.2 to 0.7 eV under the highest, and with nitrogen can put it further. Its conduction edge passes over up to as many empty levels that are spread over fewer than ten atoms.", "run_times": ["r²SCAN and HSE06 on the channel's crystal in our DFT code (8 atoms): 8 s on 16 vCPUs (Intel Xeon).", "melt, quench and vibrations of the glass with PET-MAD, 6 runs (114 atoms): 2,234 to 2,953 s each on 4 vCPUs (AMD EPYC).", "r²SCAN relaxation of the glass in our DFT code, 6 runs (114 atoms): 148 to 634 s each on 16 vCPUs (AMD EPYC, Intel Xeon).", "levels of the glass in our DFT code, once with HSE06 and twice with dielectric-dependent PBE0, 6 runs (114 atoms): 408 to 4,064 s each on 16 vCPUs (AMD EPYC, Intel Xeon).", "melt and quench of the insulator on the channel with PET-MAD, 10 runs (285 atoms): 1,454 to 3,726 s each on 16 vCPUs (AMD EPYC).", "r²SCAN relaxation of the stack in our DFT code, 10 runs (381 atoms): 184 to 346 s each on 16 vCPUs (AMD EPYC)."]}